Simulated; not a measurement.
{"formula": "CuHg2GaS4", "space_group": "I-4", "property": "elastic stiffness", "method": {"name": "r²SCAN, from the stresses under strains of about 1% with the atoms relaxed, at 0 K", "program": "dft", "known_error": "In our tests of r²SCAN on semiconductors and insulators without moments, the bulk modulus was typically 6% from the measured one (167 crystals), and the shear modulus 4%, mostly too high (57)."}, "notes": ["The constants are the independent ones, in Voigt's notation, with x along a and y in the plane of a and b.", "The first three moduli are a polycrystal's, as Hill's means of Reuss's and Voigt's bounds, and they give the sound speeds and the Debye temperature. The hydrostatic bulk modulus is a single crystal's, in the limit of zero pressure. The minimum conductivity is Cahill's estimate of what vibrations alone would carry in the same solid fully disordered, at high temperature, and isn't the crystal's.", "An elastically stable crystal can still have unstable vibrations.", "The values leave out spin–orbit coupling.", "The remaining notes are on the crystal's structure and ground state.", "The ground state's two gaps alone don't show whether spin–orbit coupling has inverted the bands.", "r²SCAN puts Cu's and Ag's filled d levels too high, so such a compound's gap is typically 0.6 to 1.1 eV too narrow, and can close."], "structure": {"cell": {"a": 5.661, "c": 10.972}, "sites": [["Cu", "2a", 0, 0, 0], ["Hg", "2b", 0, 0, 0.5], ["Hg", "2c", 0, 0.5, 0.25], ["Ga", "2d", 0, 0.5, 0.75], ["S", "8g", 0.2075, 0.2506, 0.8758]], "relaxed_in": "r²SCAN", "starting_structure": "a calculated one from the Alexandria database"}, "values": {"bulk_modulus_GPa": 70.0, "shear_modulus_GPa": 24.0, "young_modulus_GPa": 64.6, "poisson_ratio": 0.35, "elastically_stable": true, "elastic_constants_GPa": {"C11": 91.3, "C12": 61.8, "C13": 60.1, "C33": 84.5, "C44": 34.0, "C66": 34.8, "C16": -0.8}, "density_g_per_cm3": 6.26, "hydrostatic_bulk_modulus_GPa": 69.9, "bulk_modulus_bounds_GPa": [69.9, 70.1], "shear_modulus_bounds_GPa": [21.8, 26.2], "universal_anisotropy_index": 1.0, "bulk_over_shear_modulus": 2.92, "young_moduli_along_x_y_z_GPa": [41.0, 41.0, 37.3], "linear_compressibilities_along_x_y_z_per_TPa": [4.27, 4.27, 5.76], "longitudinal_sound_speed_km_per_s": 4.04, "transverse_sound_speed_km_per_s": 1.96, "mean_sound_speed_km_per_s": 2.2, "debye_temperature_K": 234, "minimum_lattice_thermal_conductivity_W_per_m_K": 0.56}, "ground_state": {"method": "r²SCAN", "program": "dft", "energy_above_hull_meV_per_atom": 17, "magnetic_order": "none"}, "run_times": {"this_property": ["r²SCAN relaxation in a fixed cell for the elastic constants, 5 runs (8 atoms, 12×12×12 k-mesh): from 81 s (2 steps) to 11 min (6 steps) on 16 vCPUs, summing to 21 min.", "r²SCAN single point for the elastic constants (8 atoms, 12×12×12 k-mesh): 26 s on 16 vCPUs (Intel Xeon).", "Together these used 5.8 vCPU-hours."]}}